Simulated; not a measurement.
{"what": "The passage of one Y atom through monolayer h-BN with a 21.8° tilt boundary of pentagons and heptagons, with N–N bonds.", "series": ["Metals through monolayer h-BN with a 21.8° tilt boundary of pentagons and heptagons, with N–N bonds (the metal changes)", "Y through openings in monolayer h-BN (the opening changes)"], "method": "Plane-wave PAW DFT in our DFT code, with a smooth cutoff about 510 eV, Gaussian smearing of 0.01 eV, a dipole correction and a search for lower electronic states at each minimum and top. Structures, and every value that names no other method, are from r²SCAN+rVV10 on Γ alone, at its own lattice constant. The values of HSE06+rVV10, rev-vdW-DF2, RPBE are single points at those structures, and not their own minima or saddles. HSE06's rVV10 has our DFT code's own fitted damping. RPBE has no dispersion. The periodic cell is neutral, with one guest, and the sheet free-standing, with no substrate, metal film or field. Energies are static, with no zero-point or thermal terms, and with collinear spin and no spin–orbit coupling.", "search": "The learned potential PET-MAD-S 1.6 proposed the structures: it dropped the atom on up to ten spots of each face (or of one, where they're alike) and put it at 16 random places in the sheet, all within 2.3 Å of the defect's middle, and relaxed 15 ways through, of which 3 had their minima relaxed in DFT. The minima and tops given here were then relaxed in r²SCAN+rVV10, with every atom free and the cell fixed, the tops by a climbing elastic band. The atom was also dropped into the widest channel in r²SCAN+rVV10 itself. The path is the lowest over all those hops, which may be joined through copies by symmetry. Hops that looked far lower than the highest weren't climbed. No path was tried on which the atom stays behind in place of one of the sheet's, so a lower route may exist.", "lab_check": "The barriers are unchecked, as we found no measured one for a metal's passage through a known opening. Against related measurements, mostly on supported sheets or bulk crystals, r²SCAN+rVV10 missed two of our marks. Taking a top under the free atom's energy plus 0.3 eV as passable, it gave 4 of 5 reported outcomes (3 of them inferred with DFT's help), but not the only one that was blocked, Au at bilayer silica. For K on graphene it gave a binding 46% (0.46 eV) stronger, and a height just over 7% lower, than those on graphite, against marks of 25% and 7%. It met our marks on 6 bond lengths in graphene's holes (1.2% off on average; 4 are EXAFS fits of N-doped carbon powders) and on adatoms' sites and magnetism (5 of 6 right, but not Co's site).", "known_errors": "The search can miss a lower path or minimum. A second one, with other random starts and twice the effort, moved 5 of 58 random cases' barriers by over 0.1 eV: one down by 0.4 eV (53%), and four up by 8 to 14%. Another learned potential led DFT to a barrier over 0.1 eV lower in 2 of 27 (by 4 to 5%), and to such a deeper minimum in 1 of 28 (by 7% of its binding). Cells about twice as large moved 10 barriers by 0.05 eV on average (1.5% of their mean, but 45% of the smallest), and their binding energies by up to 7%, though the cases that depend most on the k-mesh weren't among them. In 4 cases VASP, on the same structures, differed by up to 0.02 eV in the barrier (at most 8%) and up to 0.13 eV in the binding energy (29% of that one).", "definitions": "A minimum counts if the guest has pulled none of the sheet's atoms from its place and lies within 3.1 Å of the defect's axis, or else only where no other was found. A landing is the lowest such one that an atom dropped from that side relaxed into, which can lie within the sheet, or at which the proposed paths stopped at over 0.5 Å from the middle on that side, if the way from there has the same top. A barrier is the path's top over that landing, so it leaves out the energy to get away again afterwards. The binding energy is the free atom's and the empty sheet's, less that of the deepest minimum that counts, which needn't lie on the path. A height is over the sheet's middle plane, as that lies about the atom. The solid metal is hcp Y.", "empty_sheet": {"cell": "B48N48", "unstrained_lattice_constant_A": 2.499, "faces_are_alike": false, "widest_straight_channel_radius_to_the_nuclei_A": 1.58, "buckling_A": 2.12, "cell_moment_muB": {"r²SCAN+rVV10": 0.0, "HSE06+rVV10": 0.0, "rev-vdW-DF2": 0.0, "RPBE": 0.0}, "highest_filled_and_lowest_empty_level_from_the_upper_vacuum_eV": {"r²SCAN+rVV10": [-5.38, -2.06], "HSE06+rVV10": [-5.95, -1.81]}, "about": "The cell holds two opposed boundaries, 9.7 Å apart, and its sides were relaxed before the guest came. The second has the other element's like bonds, and the levels can be its."}, "free_atom_moment_muB": {"r²SCAN+rVV10": 1.0, "HSE06+rVV10": 1.0, "rev-vdW-DF2": 1.0, "RPBE": 1.0}, "outcome": "A trap lies on the path, out of which the atom has to climb about 3.3 eV in r²SCAN+rVV10, more than the barrier from above. On the way from below the atom meets a trap, out of which it has to climb about 3.4 eV in r²SCAN+rVV10, more than the barrier from that side. The highest hop stays outside the sheet, on one face, so the crossing itself is easier than the barrier.", "energies": {"barrier_from_above_eV": {"r²SCAN+rVV10": 0.38, "HSE06+rVV10": 0.33, "rev-vdW-DF2": 0.4, "RPBE": 0.5}, "binding_energy_eV": {"r²SCAN+rVV10": 3.79, "HSE06+rVV10": 3.5, "rev-vdW-DF2": 3.72, "RPBE": 3.4}, "top_over_the_free_atom_eV": {"r²SCAN+rVV10": -0.36, "HSE06+rVV10": -0.36, "rev-vdW-DF2": -0.31, "RPBE": 0.55}, "top_over_the_deepest_minimum_eV": {"r²SCAN+rVV10": 3.43, "HSE06+rVV10": 3.15, "rev-vdW-DF2": 3.41, "RPBE": 3.94}, "deepest_minimum_over_the_solid_metal_eV": {"r²SCAN+rVV10": 0.54}, "top_over_the_solid_metal_eV": {"r²SCAN+rVV10": 3.98}, "deepest_minimum_over_an_adatom_on_the_perfect_sheet_eV": {"r²SCAN+rVV10": -3.18, "HSE06+rVV10": -2.98, "rev-vdW-DF2": -3.14, "RPBE": -3.45}, "top_over_an_adatom_on_the_perfect_sheet_eV": {"r²SCAN+rVV10": 0.26, "HSE06+rVV10": 0.17, "rev-vdW-DF2": 0.26, "RPBE": 0.49}}, "landing_from_above": {"height_A": 2.17, "nearest_neighbours_A": {"N": [2.64, 2.65, 2.81, 2.81], "B": [2.75, 2.76, 2.89]}, "guest_hirshfeld_moment_muB": 0.49, "guest_bader_charge_e": 0.42, "largest_move_of_a_sheet_atom_A": 0.16, "cell_moment_muB": {"r²SCAN+rVV10": 1.0, "HSE06+rVV10": 1.0, "rev-vdW-DF2": 1.0, "RPBE": 1.0}, "highest_filled_and_lowest_empty_level_from_the_upper_vacuum_eV": {"r²SCAN+rVV10": [-3.15, -2.48], "HSE06+rVV10": [-3.34, -2.2]}}, "landing_from_below": {"height_A": -2.18, "nearest_neighbours_A": {"N": [2.47, 2.47], "B": [2.52, 2.9, 2.9]}, "guest_hirshfeld_moment_muB": 0.83, "guest_bader_charge_e": 0.74, "largest_move_of_a_sheet_atom_A": 0.39, "cell_moment_muB": {"r²SCAN+rVV10": 1.0, "HSE06+rVV10": 1.0, "rev-vdW-DF2": 1.0, "RPBE": 1.0}, "highest_filled_and_lowest_empty_level_from_the_upper_vacuum_eV": {"r²SCAN+rVV10": [-3.24, -2.07], "HSE06+rVV10": [-3.42, -2.05]}}, "deepest_minimum": {"height_A": -2.11, "nearest_neighbours_A": {"N": [2.1, 2.1], "B": [2.89, 2.89, 2.91]}, "guest_hirshfeld_moment_muB": 0.83, "guest_bader_charge_e": 1.4, "sheet_bonds_opened": ["N–N from 1.43 to 2.56 Å"], "largest_move_of_a_sheet_atom_A": 1.17, "cell_moment_muB": {"r²SCAN+rVV10": 1.0, "HSE06+rVV10": 1.0, "rev-vdW-DF2": 1.0, "RPBE": 1.0}, "highest_filled_and_lowest_empty_level_from_the_upper_vacuum_eV": {"r²SCAN+rVV10": [-3.65, -2.35], "HSE06+rVV10": [-3.84, -2.39]}}, "top_of_the_path": {"height_A": 2.17, "nearest_neighbours_A": {"N": [2.47, 2.5, 2.79], "B": [2.51, 2.8, 2.88]}, "guest_hirshfeld_moment_muB": 0.83, "guest_bader_charge_e": 0.72, "largest_move_of_a_sheet_atom_A": 1.54, "cell_moment_muB": {"r²SCAN+rVV10": 1.0, "HSE06+rVV10": 1.0, "rev-vdW-DF2": 1.0, "RPBE": 1.0}, "highest_filled_and_lowest_empty_level_from_the_upper_vacuum_eV": {"r²SCAN+rVV10": [-3.3, -2.15], "HSE06+rVV10": [-3.47, -2.17]}, "energy_of_bending_the_sheet_alone_eV": 1.21}, "path": {"about": "From above to below, in r²SCAN+rVV10. Energies count from the landing from above, and the images' include the smearing's entropy.", "steps": [{"minimum_eV": 0.0, "height_A": 2.17, "nearest_neighbours_A": {"N": [2.64, 2.65, 2.81, 2.81], "B": [2.75, 2.76, 2.89]}}, {"hop": "climbed", "top_eV": 0.38, "images_height_A": [2.17, 2.02, 2.06, 2.17, 2.18, 2.17, 2.18, 2.18, 2.11], "images_eV": [0.0, 0.16, 0.27, 0.38, 0.26, -0.03, -0.23, -0.24, -3.05], "images_cell_moment_muB": [1.0, 1.0, 1.0, 1.0, 1.0, 1.0, 1.0, 1.0, 1.0]}, {"minimum_eV": -3.05, "height_A": 2.11, "nearest_neighbours_A": {"N": [2.1, 2.1], "B": [2.89, 2.89, 2.91]}}, {"hop": "climbed", "top_eV": -0.04, "images_height_A": [2.11, 2.12, 2.14, 1.91, 1.8, 1.57, 0.33, -1.49, -2.11], "images_eV": [-3.05, -2.77, -2.24, -1.97, -1.97, -1.36, -0.04, -1.94, -3.05], "images_cell_moment_muB": [1.0, 1.0, 1.0, 1.0, 1.0, 1.0, 1.0, 1.0, 1.0]}, {"minimum_eV": -3.05, "height_A": -2.11, "nearest_neighbours_A": {"N": [2.1, 2.1], "B": [2.89, 2.89, 2.91]}}, {"hop": "climbed", "top_eV": 0.21, "images_height_A": [-2.11, -2.08, -1.98, -2.26, -2.18], "images_eV": [-3.05, -3.02, -2.26, 0.21, -0.24], "images_cell_moment_muB": [1.0, 1.0, 1.0, 1.0, 1.0]}, {"minimum_eV": -0.24, "height_A": -2.18, "nearest_neighbours_A": {"N": [2.47, 2.47], "B": [2.52, 2.9, 2.9]}}], "crosses_this_far_from_the_axis_A": 1.2, "higher_paths_tops_eV": [0.44]}, "structures": {"about": "Cartesian positions in Å, from r²SCAN+rVV10, of the guest and of 24 of the sheet's atoms about its way.", "cell": [[13.253, 0.0, 0.0], [0.0, 19.338, 0.0], [0.0, 0.0, 14.0]], "empty": ["N -3.33 2.40 -0.68", "B -2.83 1.11 -0.91", "N -1.46 0.71 -0.86", "N 0.97 1.36 -0.62", "B -0.44 1.68 -0.63", "N -0.94 3.06 -0.43", "B -2.35 3.40 -0.40", "B 1.88 2.52 -0.53", "B 3.79 -1.11 -0.91", "B -2.35 -3.40 -0.40", "N -0.94 -3.06 -0.43", "N 2.93 0.00 -1.04", "B 3.79 1.11 -0.91", "B -0.01 -4.13 -0.19", "N -1.46 -0.71 -0.86", "B -0.44 -1.68 -0.63", "N 0.97 -1.36 -0.62", "B 1.54 0.00 -0.78", "N 1.41 -3.86 -0.24", "B 1.88 -2.52 -0.53", "N 3.30 -2.40 -0.68", "N -3.33 -2.40 -0.68", "B -2.83 -1.11 -0.91", "N -3.70 0.00 -1.04"], "landing_from_above": ["Y -0.22 0.00 1.47", "N -3.33 2.40 -0.64", "B -2.84 1.11 -0.78", "N -1.46 0.71 -0.75", "N 0.96 1.37 -0.68", "B -0.44 1.73 -0.66", "N -0.94 3.10 -0.54", "B -2.35 3.43 -0.45", "B 1.88 2.54 -0.56", "B 3.80 -1.11 -0.91", "B -2.35 -3.43 -0.44", "N -0.94 -3.10 -0.54", "N 2.95 0.00 -1.06", "B 3.80 1.11 -0.91", "B -0.01 -4.16 -0.26", "N -1.45 -0.71 -0.75", "B -0.44 -1.73 -0.66", "N 0.96 -1.37 -0.68", "B 1.56 0.00 -0.81", "N 1.41 -3.87 -0.29", "B 1.88 -2.54 -0.56", "N 3.30 -2.40 -0.68", "N -3.33 -2.40 -0.63", "B -2.84 -1.11 -0.78", "N -3.69 0.00 -0.88"], "landing_from_below": ["Y -0.23 0.02 -2.98", "N -3.32 2.39 -0.64", "B -2.85 1.11 -0.94", "N -1.45 0.73 -0.95", "N 0.96 1.38 -0.71", "B -0.42 1.72 -0.63", "N -0.94 3.06 -0.37", "B -2.35 3.40 -0.34", "B 1.88 2.53 -0.57", "B 3.79 -1.10 -1.00", "B -2.35 -3.40 -0.40", "N -0.94 -3.06 -0.43", "N 2.96 0.00 -1.21", "B 3.79 1.10 -0.98", "B 0.00 -4.14 -0.19", "N -1.45 -0.72 -0.96", "B -0.42 -1.72 -0.66", "N 0.96 -1.38 -0.74", "B 1.51 0.00 -1.16", "N 1.41 -3.86 -0.27", "B 1.88 -2.53 -0.61", "N 3.30 -2.40 -0.77", "N -3.32 -2.39 -0.69", "B -2.85 -1.11 -0.97", "N -3.70 0.00 -1.06"], "deepest_minimum": ["Y -0.45 0.03 -3.20", "N -3.31 2.36 -0.62", "B -2.80 1.22 -1.34", "N -1.46 1.29 -1.85", "N 0.90 1.41 -0.91", "B -0.51 1.91 -1.00", "N -0.95 3.10 -0.30", "B -2.37 3.38 -0.26", "B 1.86 2.54 -0.62", "B 3.78 -1.10 -0.99", "B -2.37 -3.39 -0.33", "N -0.95 -3.11 -0.38", "N 2.91 0.00 -1.11", "B 3.78 1.11 -0.96", "B -0.01 -4.14 -0.10", "N -1.46 -1.27 -1.89", "B -0.51 -1.90 -1.06", "N 0.90 -1.41 -0.95", "B 1.48 0.00 -1.02", "N 1.40 -3.86 -0.28", "B 1.86 -2.54 -0.68", "N 3.29 -2.40 -0.79", "N -3.31 -2.36 -0.69", "B -2.80 -1.21 -1.38", "N -3.61 0.01 -1.38"], "top_of_the_path": ["Y -0.27 -0.57 2.18", "N -3.32 2.31 0.56", "B -2.84 1.02 0.46", "N -1.45 0.63 0.37", "N 0.96 1.32 0.39", "B -0.42 1.66 0.36", "N -0.94 3.02 0.47", "B -2.35 3.36 0.53", "B 1.88 2.46 0.55", "B 3.79 -1.13 0.05", "B -2.35 -3.36 -0.80", "N -0.94 -3.02 -0.74", "N 2.96 -0.11 0.50", "B 3.80 1.00 0.57", "B 0.00 -4.11 -0.83", "N -1.45 -0.75 -0.02", "B -0.42 -1.70 -0.38", "N 0.96 -1.38 -0.19", "B 1.52 -0.11 0.47", "N 1.40 -3.82 -0.80", "B 1.88 -2.51 -0.47", "N 3.30 -2.36 -0.40", "N -3.33 -2.33 -0.62", "B -2.84 -1.12 -0.14", "N -3.69 -0.07 0.22"]}, "run_times": ["relaxation with r²SCAN+rVV10 in our DFT code (2 atoms): 4 s on 8 vCPUs (AMD EPYC).", "starting structures, relaxed by the learned potential PET-MAD-S 1.6 (96 atoms): 104 s on 4 vCPUs (AMD EPYC).", "relaxation with r²SCAN+rVV10 in our DFT code (96 atoms): 42 s on 16 vCPUs (AMD EPYC).", "r²SCAN+rVV10 relaxations in our DFT code, with searches for lower electronic states, 19 runs (96 to 97 atoms): 32 to 786 s each on 16 vCPUs (AMD EPYC, Intel Xeon).", "a search for resting places and paths, by the learned potential PET-MAD-S 1.6 (97 atoms): 2,112 s on 8 vCPUs (Intel Xeon).", "r²SCAN+rVV10 climbing elastic band in our DFT code, with a search for lower electronic states at its top, 8 runs (97 atoms): 672 to 5,881 s each on 16 vCPUs (AMD EPYC, Intel Xeon).", "single points in our DFT code, with searches for lower electronic states, by r²SCAN+rVV10, rev-vdW-DF2, RPBE, 6 runs (1 to 97 atoms): 68 to 1,367 s each on 16 vCPUs (AMD EPYC, Intel Xeon).", "HSE06+rVV10 single point in our DFT code, started from r²SCAN+rVV10's, with searches for lower electronic states, 4 runs (97 atoms): 21 to 39 s each on one H100.", "single points in our DFT code, with searches for lower electronic states, by r²SCAN+rVV10 (96 atoms): 49 s on 16 vCPUs (AMD EPYC 9755).", "HSE06+rVV10 single point in our DFT code, started from r²SCAN+rVV10's, with searches for lower electronic states, 2 runs (1 to 96 atoms): 18 to 21 s each on one H200.", "r²SCAN+rVV10 relaxation of the solid metal in our DFT code (2 atoms): 53 s on 8 vCPUs (AMD EPYC)."]}